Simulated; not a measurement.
{"material": "amorphous SiO₂/largely crystalline HfO₂ with an oxide layer of 50% Cs and 50% Te", "family": "dipole layers between amorphous silica and largely crystalline hafnia", "design": {"dopant": "Te", "codopant": "Cs", "share": 50}, "added_cations_1e14_per_cm2": {"Cs": 3.63, "Te": 3.63}, "method": "Learned potentials made this structure. NEP89 quenched the two films, and PET-MAD relaxed them, and then, with every mass set to 25 u, melted the middle of the stack at 5000 K, held it at 3200 K for 4.5 ps, cooled it to 1400 K in 9 ps and then to 100 K, and relaxed it. r²SCAN at 500 eV (PAW, Γ point, dipole correction) then relaxed it for up to 12 steps, towards 0.12 eV/Å. Atoms tagged 0 stayed where the potentials put them, and those tagged 2 moved as one body. The undoped stacks' and crystalline oxides' values were calculated beforehand in the DFT code, with the same PAW files. A threshold shift is the vacuum step of a blank, which is the same stack with a layer of HfO₂, less this stack's.", "check_against_measurements": "This method missed its check: for six elements, differences between mean shifts were 0.32 V off, where 0.25 was allowed and predicting no change gives 0.44. That supports a large change's direction, and not its size. The other quantities are unchecked. No measured shift was compared for Cs. No measured shift was compared for Te.", "limits": "There is no silicon channel, gate metal or fixed charge, and the layer was put at the interface by hand. The potentials have no explicit long-range electrostatics. PET-MAD's energies favour large dipoles more than r²SCAN's do, so it probably exaggerates differences between layers. The slab's free faces can set its gap. The melt's height is fixed by an assumed volume for each oxide, which the added thickness mostly repeats.", "note": "This is one small glass. Its step scatters from glass to glass by 0.6 to 1.2 V, depending on the layer, so only the mean of many is a prediction. A state's shares are as the DFT code divides it among the atoms, and another division would give other shares.", "zero_of_the_shifts": "The blank only adds HfO₂ to HfO₂, which should shift nothing, yet its vacuum step lies 0.26 ± 0.05 V from that of the stack with no layer, for an unknown cause. So the zero of these shifts is unsure by about that much, and those from the blank were mostly more negative than the measured ones.", "threshold_shift_of_all_cells_V": {"mean": -1.445, "standard_error": 0.093, "cells": 127, "mean_from_the_stack_with_no_layer": -1.183}, "r2SCAN": {"vacuum_step_hafnia_less_silica_eV": -1.77, "slab_gap_eV": 2.385, "highest_filled_state_shares": {"Si": 0.04, "O": 0.94, "Hf": 0.0, "Te": 0.0, "Cs": 0.02}, "lowest_empty_state_shares": {"Si": 0.0, "O": 0.43, "Hf": 0.1, "Te": 0.45, "Cs": 0.01}, "threshold_shift_V": 0.243, "largest_force_left_eV_per_angstrom": 0.107, "dopants": {"Cs": {"effective_coordination_number": 5.13, "oxygen_bond_angstrom": 3.065, "share_of_its_oxygens_on_Si": 0.86, "share_of_its_oxygens_on_Hf": 0.24}, "Te": {"effective_coordination_number": 3.02, "oxygen_bond_angstrom": 1.902, "share_of_its_oxygens_on_Si": 0.25, "share_of_its_oxygens_on_Hf": 0.58}}, "Si_O_Si_bridges": 43, "oxygens_on_one_Si": 10, "O_O_bonds": 0}, "structure_from_the_learned_potentials": {"cell_angstrom": [10.5, 10.5, 31.0], "elements": "Si Si O O Si O Si O Si Si O O O O O O Si O O Si O O Si O O O O O Si O O O O Si O O Si Si O O Si O Si Si O O Si Si O O O O O O Si O O O O O O O Si O O Si O Si Si O O Si O O O Hf Hf O Hf Hf O Hf Hf O O O O O O Hf O O O O O O O O O Hf Hf O O O Hf Hf O O O Hf O O O O Hf O Hf O O Hf Hf O Hf Hf Hf Hf O O O O O Hf O Hf O O O O O Hf O O O Hf Te O Cs O Te Te O O Cs Cs Te O O O O O O Cs", "tags": "101011110001111000100001101100000001100111100011101010011100011000010001112212221112122122111221222121121112122221211122121121211122221121211122111111111111111111", "positions_angstrom": [[1.922, 5.699, 16.21], [3.743, 7.962, 6.508], [9.153, 8.323, 13.679], [6.683, 7.696, 8.403], [9.223, 9.487, 12.505], [1.177, 7.714, 9.885], [3.973, 1.362, 12.444], [2.667, 5.565, 9.496], [7.82, 4.75, 7.561], [2.595, 2.684, 7.837], [5.491, 1.182, 6.674], [1.532, 1.975, 17.785], [3.696, 7.3, 11.724], [6.762, 3.342, 12.05], [5.974, 9.878, 10.73], [7.615, 5.301, 9.079], [2.109, 6.927, 8.817], [10.08, 1.79, 8.673], [6.284, 6.714, 10.838], [6.416, 6.373, 9.287], [4.412, 10.348, 8.636], [3.906, 3.559, 8.156], [4.159, 0.345, 7.1], [5.052, 0.245, 13.059], [5.924, 8.204, 12.875], [9.396, 4.462, 7.397], [2.433, 0.96, 12.807], [4.195, 1.264, 10.839], [6.806, 7.455, 6.791], [1.114, 6.364, 7.685], [6.284, 1.548, 9.17], [2.072, 2.208, 9.273], [2.573, 7.153, 5.656], [4.028, 4.717, 9.277], [5.128, 5.672, 8.624], [0.466, 1.833, 11.207], [10.458, 8.778, 9.716], [6.64, 1.864, 7.605], [7.368, 5.939, 6.535], [4.282, 2.884, 12.928], [0.797, 1.381, 12.763], [1.492, 5.985, 14.75], [6.142, 9.732, 12.333], [9.496, 8.738, 6.863], [3.752, 9.564, 6.208], [1.523, 3.654, 7.164], [2.848, 2.876, 17.47], [0.745, 1.354, 9.709], [4.512, 4.178, 10.706], [0.493, 5.216, 5.468], [5.293, 5.46, 12.863], [6.892, 3.44, 7.328], [2.533, 4.178, 16.546], [9.544, 8.254, 8.424], [1.056, 6.641, 6.093], [10.454, 10.448, 12.889], [7.714, 10.143, 12.646], [0.722, 10.218, 9.598], [3.296, 7.754, 8.072], [2.926, 1.389, 6.946], [8.011, 1.134, 7.208], [9.501, 8.794, 11.047], [5.337, 3.946, 12.139], [10.473, 7.84, 5.91], [5.292, 7.533, 6.175], [9.605, 1.288, 7.179], [10.063, 10.273, 6.798], [5.232, 0.52, 9.854], [0.107, 3.94, 6.46], [7.954, 8.522, 6.321], [10.096, 2.412, 6.071], [5.163, 6.915, 12.058], [3.493, 5.803, 21.058], [8.561, 5.926, 21.338], [1.936, 3.995, 23.715], [8.655, 0.494, 25.097], [6.996, 5.618, 19.963], [4.654, 7.5, 23.522], [3.408, 0.496, 25.107], [6.069, 2.246, 23.996], [0.514, 3.819, 19.805], [4.306, 0.518, 21.391], [6.733, 2.279, 19.914], [9.906, 3.998, 23.511], [2.855, 0.388, 19.905], [9.905, 0.497, 23.515], [4.704, 2.25, 25.473], [3.231, 3.277, 19.014], [4.654, 0.5, 23.519], [0.822, 5.746, 23.997], [5.821, 9.39, 21.889], [5.435, 6.077, 18.362], [8.45, 6.152, 18.707], [9.903, 7.498, 23.512], [1.935, 7.498, 23.717], [6.31, 7.616, 20.163], [9.953, 2.249, 25.471], [7.513, 9.247, 25.521], [7.512, 5.742, 25.526], [7.058, 9.482, 20.193], [6.069, 9.246, 23.999], [5.643, 4.006, 19.898], [8.15, 0.878, 20.446], [2.262, 2.247, 25.532], [9.877, 7.378, 21.454], [9.773, 0.323, 21.442], [5.742, 2.202, 21.81], [2.263, 9.247, 25.531], [0.661, 9.246, 21.849], [3.407, 7.497, 25.109], [7.184, 0.496, 23.705], [4.654, 4.004, 23.521], [1.934, 0.497, 23.719], [6.838, 2.138, 17.879], [0.822, 2.246, 24.0], [8.615, 9.046, 21.415], [4.627, 7.487, 21.39], [8.827, 7.392, 16.197], [9.954, 9.243, 25.471], [8.658, 7.493, 25.098], [9.86, 4.158, 21.309], [7.511, 2.244, 25.52], [1.68, 2.2, 19.883], [1.926, 9.149, 20.146], [0.821, 9.246, 24.0], [9.894, 7.203, 17.941], [7.185, 3.996, 23.706], [5.893, 10.288, 16.473], [8.142, 3.672, 20.315], [8.905, 10.214, 15.894], [7.181, 7.494, 23.713], [3.407, 3.996, 25.108], [9.953, 5.744, 25.468], [8.657, 3.994, 25.096], [0.56, 5.759, 21.921], [0.254, 2.156, 21.762], [4.704, 5.747, 25.483], [3.137, 2.373, 21.466], [2.261, 5.747, 25.528], [4.346, 4.032, 21.421], [4.041, 1.981, 16.787], [5.857, 5.717, 21.886], [4.706, 9.249, 25.477], [6.067, 5.744, 24.004], [5.874, 1.594, 16.304], [0.339, 0.256, 19.702], [8.775, 5.068, 12.145], [8.489, 9.235, 18.552], [9.743, 10.468, 17.77], [3.596, 6.126, 18.561], [0.394, 7.691, 19.727], [0.456, 9.093, 17.47], [1.95, 4.842, 12.342], [9.781, 3.424, 16.15], [7.975, 8.694, 15.203], [0.395, 2.5, 13.759], [5.639, 0.435, 19.835], [3.469, 7.896, 19.43], [0.686, 5.91, 17.286], [3.308, 9.111, 21.633], [3.132, 6.735, 16.758], [2.703, 8.668, 14.279]]}, "structure_after_r2SCAN": {"cell_angstrom": [10.5, 10.5, 31.0], "elements": "Si Si O O Si O Si O Si Si O O O O O O Si O O Si O O Si O O O O O Si O O O O Si O O Si Si O O Si O Si Si O O Si Si O O O O O O Si O O O O O O O Si O O Si O Si Si O O Si O O O Hf Hf O Hf Hf O Hf Hf O O O O O O Hf O O O O O O O O O Hf Hf O O O Hf Hf O O O Hf O O O O Hf O Hf O O Hf Hf O Hf Hf Hf Hf O O O O O Hf O Hf O O O O O Hf O O O Hf Te O Cs O Te Te O O Cs Cs Te O O O O O O Cs", "tags": "101011110001111000100001101100000001100111100011101010011100011000010001112212221112122122111221222121121112122221211122121121211122221121211122111111111111111111", "positions_angstrom": [[2.179, 5.209, 16.258], [3.743, 7.962, 6.508], [9.275, 8.198, 13.64], [6.683, 7.696, 8.403], [9.271, 9.43, 12.53], [1.18, 7.697, 9.893], [3.995, 1.328, 12.455], [2.668, 5.563, 9.484], [7.82, 4.75, 7.561], [2.595, 2.684, 7.837], [5.491, 1.182, 6.674], [1.729, 1.372, 17.77], [3.72, 7.317, 11.764], [6.665, 3.21, 12.066], [6.022, 9.886, 10.748], [7.615, 5.301, 9.079], [2.109, 6.927, 8.817], [10.08, 1.79, 8.673], [6.278, 6.7, 10.834], [6.416, 6.373, 9.287], [4.412, 10.348, 8.636], [3.906, 3.559, 8.156], [4.159, 0.345, 7.1], [5.107, 0.246, 13.074], [5.961, 8.183, 12.886], [9.396, 4.462, 7.397], [2.47, 0.856, 12.816], [4.201, 1.235, 10.848], [6.806, 7.455, 6.791], [1.114, 6.364, 7.685], [6.284, 1.548, 9.17], [2.072, 2.208, 9.273], [2.573, 7.153, 5.656], [4.028, 4.717, 9.277], [5.128, 5.672, 8.624], [0.483, 1.692, 11.194], [10.475, 8.768, 9.7], [6.64, 1.864, 7.605], [7.368, 5.939, 6.535], [4.214, 2.866, 12.932], [0.856, 1.288, 12.764], [1.828, 5.71, 14.843], [6.187, 9.711, 12.357], [9.496, 8.738, 6.863], [3.752, 9.564, 6.208], [1.523, 3.654, 7.164], [3.008, 2.302, 17.381], [0.772, 1.302, 9.673], [4.493, 4.168, 10.706], [0.493, 5.216, 5.468], [5.283, 5.431, 12.856], [6.892, 3.44, 7.328], [2.647, 3.621, 16.502], [9.544, 8.254, 8.424], [1.056, 6.641, 6.093], [10.49, 10.385, 12.961], [7.768, 10.077, 12.693], [0.768, 10.183, 9.492], [3.296, 7.754, 8.072], [2.926, 1.389, 6.946], [8.011, 1.134, 7.208], [9.54, 8.836, 11.034], [5.29, 3.917, 12.154], [10.473, 7.84, 5.91], [5.292, 7.533, 6.175], [9.605, 1.288, 7.179], [10.063, 10.273, 6.798], [5.245, 0.504, 9.864], [0.107, 3.94, 6.46], [7.954, 8.522, 6.321], [10.096, 2.412, 6.071], [5.187, 6.9, 12.07], [3.797, 5.198, 21.2], [8.897, 5.363, 21.283], [2.246, 3.398, 23.778], [8.966, -0.103, 25.16], [7.296, 5.034, 19.952], [4.964, 6.903, 23.585], [3.719, -0.101, 25.17], [6.38, 1.649, 24.059], [0.843, 3.233, 19.865], [4.624, -0.074, 21.438], [7.034, 1.691, 19.945], [10.216, 3.401, 23.574], [3.183, -0.211, 19.94], [10.215, -0.1, 23.578], [5.015, 1.652, 25.536], [3.491, 2.67, 18.901], [4.965, -0.097, 23.582], [1.132, 5.149, 24.06], [6.135, 8.794, 21.958], [5.653, 5.459, 18.496], [8.672, 5.617, 18.627], [10.214, 6.9, 23.575], [2.245, 6.901, 23.78], [6.625, 7.036, 20.221], [10.263, 1.652, 25.534], [7.823, 8.65, 25.584], [7.822, 5.145, 25.589], [7.387, 8.887, 20.275], [6.38, 8.649, 24.062], [5.936, 3.395, 19.962], [8.466, 0.302, 20.511], [2.572, 1.649, 25.595], [10.208, 6.792, 21.503], [10.093, -0.252, 21.498], [6.074, 1.604, 21.874], [2.573, 8.65, 25.594], [0.988, 8.658, 21.908], [3.717, 6.899, 25.171], [7.494, -0.101, 23.768], [4.965, 3.407, 23.584], [2.245, -0.101, 23.781], [6.957, 1.594, 17.905], [1.132, 1.649, 24.063], [8.943, 8.462, 21.484], [4.938, 6.892, 21.445], [9.178, 6.998, 16.119], [10.264, 8.645, 25.534], [8.968, 6.896, 25.161], [10.175, 3.566, 21.346], [7.821, 1.647, 25.583], [2.006, 1.608, 19.872], [2.23, 8.569, 20.204], [1.131, 8.648, 24.063], [10.128, 6.72, 17.935], [7.495, 3.399, 23.769], [6.163, 9.963, 16.163], [8.458, 3.091, 20.313], [9.141, 9.799, 15.984], [7.491, 6.897, 23.776], [3.717, 3.399, 25.17], [10.264, 5.146, 25.531], [8.968, 3.396, 25.159], [0.861, 5.166, 21.98], [0.57, 1.575, 21.832], [5.014, 5.15, 25.546], [3.476, 1.804, 21.444], [2.572, 5.15, 25.59], [4.695, 3.449, 21.516], [4.188, 1.425, 16.637], [6.196, 5.127, 21.938], [5.016, 8.652, 25.54], [6.378, 5.147, 24.067], [6.066, 1.259, 16.239], [0.661, -0.303, 19.774], [9.047, 4.033, 11.384], [8.773, 8.697, 18.596], [10.005, 9.978, 17.828], [3.822, 5.488, 18.676], [0.659, 7.146, 19.748], [0.714, 8.62, 17.5], [1.935, 4.952, 12.314], [9.832, 3.077, 16.157], [8.211, 8.308, 15.246], [0.434, 2.45, 13.705], [5.958, -0.169, 19.902], [3.742, 7.257, 19.528], [0.932, 5.424, 17.325], [3.627, 8.53, 21.686], [3.45, 6.111, 16.902], [2.855, 8.496, 14.478]]}, "run_times": ["melt and quench of 2 cells with the learned potential PET-MAD, 64 runs (162 atoms): 2,031 to 5,428 s each on 4 vCPUs (AMD EPYC, Intel Xeon).", "r²SCAN relaxation, 127 runs (162 atoms): 138 to 1,164 s each on 16 vCPUs (AMD EPYC, Intel Xeon).", "HSE06 single point, 4 runs (162 atoms): 661 to 1,314 s each on 16 vCPUs (AMD EPYC, Intel Xeon)."]}